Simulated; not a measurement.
{"formula": "GeHSe", "space_group": "Immm", "property": "spin–orbit splittings at the band edges", "method": {"name": "r²SCAN with spin–orbit coupling", "program": "dft", "known_error": "In our tests on 11 semiconductors with no atom heavier than tellurium, r²SCAN's split-off energies were typically 5% under the measured ones (in Carrier and Wei, arXiv:cond-mat/0403409), while its gaps are usually too narrow, and its spin splittings have had only one test against measurement (Sakano et al., arXiv:1205.3005)."}, "notes": ["The bands, and so the gap, were made self-consistent with spin–orbit coupling, with no atom moved.", "The crystal has an inversion, which with time reversal keeps every level twofold, so no band's spins are split.", "Coordinates of k are in the reciprocal axes of the conventional cell."], "caution": "The crystal's structure or ground state is in some doubt; see the notes after the results.", "structure": {"cell": {"a": 4.006, "b": 4.035, "c": 15.631}, "sites": [["Ge", "4i", 0, 0, 0.1727], ["H", "4e", 0.4068, 0, 0], ["Se", "4i", 0, 0, 0.3307]], "relaxed_in": "r²SCAN+rVV10", "starting_structure": "a calculated one from the Alexandria database"}, "values": {"r²SCAN_gap_without_the_coupling_eV": 1.01, "r²SCAN_gap_with_the_coupling_eV": 0.98, "valence_top_at": "near k = (0, 0.39, 0.99)", "conduction_bottom_at": "near k = (0.4, 0, 1)", "valence_spin_splitting_meV": 0, "valence_spin_splitting_coefficient_α_eV_Å": 0, "conduction_spin_splitting_meV": 0, "conduction_spin_splitting_coefficient_α_eV_Å": 0}, "ground_state": {"method": "r²SCAN+rVV10", "program": "dft", "energy_above_hull_meV_per_atom": 102, "magnetic_order": "none"}, "notes_on_the_results": {"notes": ["Without the coupling, neither edge is a threefold level that lies clear of the other bands, so no split-off energy is given.", "The remaining notes are on the crystal's structure and ground state.", "At its size, the gap in r²SCAN+rVV10 is typically 20 to 40% too narrow, by our tests, and can be under half the real one."]}, "run_times": {"this_property": ["r²SCAN single point, 2 runs (6 atoms): 5 s (64 k-points) and 13 s (320 k-points) on 4 vCPUs (Intel Xeon).", "r²SCAN single point with band energies, 3 runs (6 atoms, 64 k-points): from 8 s (bands at 49 k-points) to 10 s (bands at 92 k-points) on 4 vCPUs (Intel Xeon), summing to 27 s.", "r²SCAN+SOC single point with band energies (6 atoms, 64 k-points, with a search for the band edges over many further k-points): 9 s on 16 vCPUs (Intel Xeon).", "Together these used 5.4 vCPU-minutes."]}}